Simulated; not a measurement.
{"formula": "Li4Co3OF11", "space_group": "P1", "property": "magnetic ordering temperature, exchange couplings and magnons", "method": {"name": "r²SCAN+U (U = 2.3 eV on Co) fit to collinear orders' energies, with a classical Monte Carlo", "program": "The DFT code and UppASD 6.0.2", "known_error": "On oxides and fluorides with a U it was mostly too low, and came within a quarter of the measured ordering temperature for 7 of 9 in our first test but only 1 of 11 in a second, where it gave 0.1 to 2 times the measured one, and it was far too high for a ferromagnetic iodide."}, "notes": ["These values belong to the calculated collinear order, which may well not be the real one, and another order would have others.", "The couplings are from the energies of collinear orders, with the relaxed crystal held. 14 runs were made, in cells of up to 38 atoms. The k-meshes have 24 to 48 points.", "The Curie–Weiss temperature is much rougher than an ordering temperature, and can have the wrong sign where couplings compete.", "A coupling's neighbours are the number of such pairs that an atom of its first site has, on average.", "With the same couplings, quantum spins S would have mean-field and Curie–Weiss temperatures (S + 1)/S times as large as these classical ones.", "With a U the couplings and magnons may still be too strong. Classical spins order too low, which can hide that in the temperature.", "An element's sites are numbered as they come in the structure.", "The remaining notes are on the crystal's structure and ground state.", "In our tests on five chlorides and bromides, the gap in r²SCAN with a U was up to 1.5 eV too narrow. We have tested no fluoride, whose gap may be several eV too narrow.", "r²SCAN+U can choose the wrong magnetic order, or give one to a crystal that really has none."], "caution": "Some of these results are doubtful; see the notes after them.", "values": {"curie_temperature_K": 57, "mean_field_temperature_K": 315, "curie_weiss_temperature_K": -397, "model_keeps_the_order": true, "magnon_bandwidth_meV": 60, "mean_spins_with_what_they_induce_μB": {"Co1": 4.0, "Co2": 4.0, "Co3": 4.0}, "chief_couplings": [{"pair": "Co2–Co3", "distance_Å": 3.07, "neighbours": 1, "spins": "opposed", "J_meV": -29.4}, {"pair": "Co2–Co3", "distance_Å": 3.73, "neighbours": 1, "spins": "opposed", "J_meV": -23.3}, {"pair": "Co1–Co2", "distance_Å": 3.17, "neighbours": 1, "spins": "parallel", "J_meV": -14.8}, {"pair": "Co1–Co2", "distance_Å": 3.68, "neighbours": 1, "spins": "parallel", "J_meV": -11.1}, {"pair": "Co1–Co3", "distance_Å": 3.51, "neighbours": 1, "spins": "opposed", "J_meV": -55.2}, {"pair": "Co1–Co3", "distance_Å": 3.58, "neighbours": 1, "spins": "opposed", "J_meV": -20.3}]}, "structure": {"cell": {"a": 5.585, "b": 5.829, "c": 6.222, "alpha": 99.89, "beta": 100.79, "gamma": 96.98}, "sites": [["Li", "1a", 0, 0, 0], ["Li", "1a", 0.1911, 0.2604, 0.5943], ["Li", "1a", 0.4741, 0.8108, 0.7776], ["Li", "1a", 0.7163, 0.2957, 0.8249], ["Co", "1a", 0.2835, 0.5203, 0.1035], ["Co", "1a", 0.566, 0.0396, 0.3096], ["Co", "1a", 0.8685, 0.6689, 0.4604], ["O", "1a", 0.5608, 0.7133, 0.3127], ["F", "1a", 0.0551, 0.2703, 0.8576], ["F", "1a", 0.1813, 0.6098, 0.5802], ["F", "1a", 0.272, 0.8374, 0.0252], ["F", "1a", 0.3021, 0.2453, 0.2494], ["F", "1a", 0.4574, 0.0644, 0.6012], ["F", "1a", 0.4859, 0.4808, 0.8968], ["F", "1a", 0.6883, 0.0845, 0.0483], ["F", "1a", 0.7433, 0.3468, 0.4766], ["F", "1a", 0.8067, 0.7714, 0.7498], ["F", "1a", 0.9471, 0.9925, 0.422], ["F", "1a", 0.977, 0.5585, 0.1742]], "relaxed_in": "r²SCAN+U (U = 2.3 eV on Co)", "starting_structure": "a calculated one from the Alexandria database"}, "ground_state": {"method": "r²SCAN+U", "program": "dft", "energy_above_hull_meV_per_atom": 78, "magnetic_order": "ferrimagnetic", "kind_of_order_is_decided_in_this_method": false}, "notes_on_the_results": {"notes": ["They are fitted to E = −Σ J e·e over pairs of unit vectors, so a positive J favours parallel spins. There are 7 couplings, out to 4.5 Å, which take in those of longer bonds. Of the couplings, 1 is too small to tell from none, and taken as none. The fit misses the energies by 0.42 meV per spin, where those energies span 86 meV per spin.", "All of one atom's couplings add up to: Co1 +49.6, Co2 +26.7, Co3 +128 meV. In such a sum each counts as positive where it favours this order. In the model, parallel spins lie 85 meV per spin above this order, with the structure held.", "In the model this order is stable against every small turn, so no spiral, canting or other order lies lower.", "In one direction its order has next to no stiffness, since its layers or chains are hardly coupled or since couplings cancel, and a lone layer or chain of such spins never quite orders. So the Monte Carlo's figure is only an estimate: the temperature at which the order spreads across the finite sample that was simulated, or across one of its layers. Whether and where the real crystal orders would depend on its anisotropy and on quantum fluctuations, which are left out. In a ferrimagnet the Curie–Weiss temperature describes only the susceptibility far above the transition, and says little about the transition itself.", "The magnons are from linear spin-wave theory without anisotropy, and some spins twist almost freely, at least in one direction, so no stiffness is given for the long waves.", "The remaining notes are on the crystal's structure and ground state.", "The magnetic order is undecided, since the lowest states are too close to rank with confidence."]}, "run_times": {"this_property": ["r²SCAN+U single point, 14 runs (spin-polarised): from 13 s (19 atoms, 48 k-points) to 53 s (38 atoms, 30 k-points) on 16 vCPUs (Intel Xeon), summing to 7.0 min.", "UppASD, classical Heisenberg Monte Carlo temperature scan with the model's ground state and spin waves (3 spins and 6 couplings per cell, supercells of some thousands of spins): 34 s on 16 vCPUs (AMD EPYC).", "Together these used 2.0 vCPU-hours."]}}